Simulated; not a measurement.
{"step": "CoO(iPr-amd)* → CoO* + iPr-amd*", "abbreviations": {"iPr-amd": "N,N'-diisopropylacetamidinate, C8H17N2"}, "face": "Co(0001)", "about": "Part of a network of reactions for the thermal atomic layer deposition of Co on itself. The slab was cut from the crystal at rev-vdW-DF2's lattice (a = 2.478, c = 4.003 Å), and is 6.0 Å thick, with its lowest 50% of atoms held. It's a magnet in rev-vdW-DF2, with up to 1.7 μB on an atom, and the learned potentials that proposed its structures take no spin. In rev-vdW-DF2's tests of this slab with Cl, CO and an adatom, a finer k-mesh than the energies' moved an energy of adsorption by up to 0.02 eV (1.2%), a wider cell (where the site was the same) by 0.01 eV (0.7%), and more held layers by 0.02 eV (0.9%), where the percentages are of those energies' mean size. r²SCAN+rVV10 makes the clean slab a stronger magnet than rev-vdW-DF2 does (1.80 μB an atom against 1.67), and can stand apart on it: counted from CH₄ and H₂, it puts a C atom 0.67 eV higher, against at most 0.13 on the pure metals without spin.", "method": "Plane-wave PAW DFT in our DFT code. rev-vdW-DF2 made the structures and vibrations, from starts that learned potentials proposed, and r²SCAN+rVV10, optB88-vdW and RPBE are single points on those structures. optB88-vdW is close kin to rev-vdW-DF2, so their agreement shows little, and RPBE has no dispersion, so it binds large fragments too weakly. A star marks what is adsorbed. Each fragment is alone in its cell on a clean face, where a film that grows is crowded and rough. Energies are electronic, with no zero-point energy unless they say so. The slab is Co100, with its lowest 50 atoms held, in a cell of 1.33 nm² by 25 Å, with a dipole correction. Its k-mesh is 2×2 shifted for structures and 2×2 shifted for energies, which are extrapolated from a Gaussian smearing of 0.2 eV. Each energy had a search for lower electronic states. rev-vdW-DF2's also tested for a magnet, and the other methods have spin only where it found one. Wavenumbers are with the slab held still, so by the reduced mass the stretch of a bond to one of its atoms is too low, by up to about half where that atom is much the lighter. Reactants and products are each at their lowest found, and apart, from runs that aren't among those timed here. Atoms count as bonded within 1.22 times the sum of their covalent radii plus 0.1 Å, and hollows of different stacking aren't told apart.", "search": "The learned potential PET-MAD began 32 scans, and refined the lowest, which it also tried at 24 other places. Another learned potential climbed from 32 copies of the lowest tops. DFT tried 3 of the lowest paths, and a lower one may exist. Moves between sites and conformers are taken to be faster than the step. One calculator jumped between all these structures, which is the likely cause of any warning on its trajectory's energy.", "known_errors": ["Against 15 barriers of small molecules on Ru, Rh, Ir and NiAl, derived from measurements (three are those of functionals that match molecular beams, one of them RPBE), the mean absolute error was 0.41 eV (46% of the mean size) in rev-vdW-DF2, 0.50 (55%) in r²SCAN+rVV10, 0.35 (39%) in optB88-vdW and 0.16 (18%) in RPBE. On average rev-vdW-DF2 put the 7 from the gas 0.56 eV (77%) too low, the 5 splittings on the surface 0.29 eV (31%) too low and the 3 recombinations 0.28 eV (22%) too high. In rev-vdW-DF2, 29 differences between them of over 0.2 eV (0.87 on average) were 58% off, and 86% had the right sign. So rev-vdW-DF2 missed our pass mark (0.2 eV and 25%, with differences under 50% off and 85% right in sign). RPBE met it. Trends between faces are barely tested. No measured case had a halogen, a precursor or a large ligand, or was on Mo or a silicide.", "In all 26 whole reactions that were checked against tabulated enthalpies (of metal halides, carbonyls and RuO₄), all four methods put the way from the gaseous precursor to the film too far uphill, by a mean 1.6 to 1.9 eV a molecule (47% to 57% of the mean size). Their spread doesn't show this error, and how it's shared among the steps is unknown.", "A random 162 steps were searched again on PET-MAD alone, about three times as hard and from another seed. In rev-vdW-DF2 its top was over 0.1 eV lower (about 14% of a typical barrier) in 24, and that much higher in 11. Only 10 of the lower ones were converged saddles that lead to the products, and those were at most 0.5 eV lower.", "As a test of the program alone, VASP made r²SCAN+rVV10 single points on the same structures for 1099 steps of smaller fragments without spin. Its barriers differed from our DFT code's by a mean 0.004 eV (0.6% of their mean size), and by at most 0.03."], "outcome": "The top is a saddle that was converged on DFT's forces, with a negative curvature along its mode. DFT relaxations from its two sides gave the structures before and after it. Those could stop at 0.05 eV/Å, so either may be a shelf and no true minimum.", "top_above_the_reactants_eV": {"rev-vdW-DF2": 0.93, "r²SCAN+rVV10": 0.95, "optB88-vdW": 0.94, "RPBE": 1.11, "range": "0.18 eV, 18% of their mean size (0.02 eV without RPBE)"}, "reaction_energy_eV": {"rev-vdW-DF2": 0.63, "r²SCAN+rVV10": 0.65, "optB88-vdW": 0.64, "RPBE": 0.58, "range": "0.07 eV, 11% of their mean size (0.02 eV without RPBE)", "signs": "agree"}, "rates": {"about": "By transition-state theory, at kT/h over the highest in free energy of the top and the two sides, with no tunnelling, diffusion or count of equivalent paths. Where two fragments meet, a constant is per site, and is to be multiplied by both coverages. The adsorbate's atoms vibrate harmonically on a rigid slab, with imaginary modes and those under 50 cm⁻¹ raised to that, which understates the entropy of what is loosely bound.", "°C": [200, 300, 400], "forward": {"rev-vdW-DF2_zero_point_change_to_the_top_eV": -0.04, "rev-vdW-DF2_prefactor_over_the_top_at_300_°C_per_s": "6.0e+12", "log10_rate_constant_per_s": {"rev-vdW-DF2": [3.3, 4.9, 6.1], "r²SCAN+rVV10": [3.1, 4.8, 6.0], "optB88-vdW": [3.2, 4.9, 6.1], "RPBE": [1.4, 3.4, 4.8], "range": [1.9, 1.5, 1.3], "range_without_RPBE": [0.2, 0.1, 0.1]}}, "backward": {"rev-vdW-DF2_zero_point_change_to_the_top_eV": -0.03, "rev-vdW-DF2_prefactor_over_the_top_at_300_°C_per_s": "1.5e+12", "log10_rate_constant_per_s": {"rev-vdW-DF2": [9.3, 9.8, 10.2], "r²SCAN+rVV10": [9.3, 9.8, 10.2], "optB88-vdW": [9.4, 9.9, 10.2], "RPBE": [6.8, 7.8, 8.4], "range": [2.6, 2.1, 1.8], "range_without_RPBE": [0.1, 0.1, 0.0]}}}, "in_rev-vdW-DF2": {"apart": {"CoO(iPr-amd)*": "Co to 3 Co; N to 2 Co; O to 3 Co", "CoO*": "Co to 3 Co; O to 3 Co", "iPr-amd*": "N to 2 Co; H to 1 Co; N to 1 Co"}, "along_the_path": {"before": {"eV_against_the_top_on_the_structures_mesh": -0.93, "parting_Co1–N7_Å": 1.92, "bonded": "Co to 3 Co; N to 2 Co; O to 3 Co"}, "top": {"eV_against_the_top_on_the_structures_mesh": 0.0, "parting_Co1–N7_Å": 2.86, "bonded": "Co to 3 Co; N to 1 Co; N to 2 Co; O to 3 Co"}, "after": {"eV_against_the_top_on_the_structures_mesh": -0.02, "parting_Co1–N7_Å": 3.3, "bonded": "Co to 4 Co; N to 1 Co; N to 2 Co; O to 3 Co"}}, "at_the_top": {"bonds_to_the_slab_Å": {"Co1–Co(s)": [2.2, 2.31, 2.5], "N7–Co(s)": [2.05], "N18–Co(s)": [2.09, 2.1], "O29–Co(s)": [1.93, 1.94, 2.13]}, "own_bonds_Å": {"C2–C6": 1.51, "C6–N7": 1.33, "N7–C8": 1.49, "C8–C10": 1.52, "C8–C14": 1.53, "C6–N18": 1.38, "N18–C19": 1.5, "C19–C21": 1.53, "C19–C25": 1.53, "Co1–O29": 1.9}, "bader_charge_e": -1.09, "bader_charges_e": {"Co1": 0.43, "C2": 0.01, "C6": 0.93, "N7": -1.1, "C8": 0.34, "C10": 0.01, "C14": 0.0, "N18": -1.07, "C19": 0.3, "C21": 0.01, "C25": 0.01, "O29": -1.01}, "work_function_eV": {"clean": 5.22, "with_it": 3.75}, "d_band_centre_of_the_bonded_atoms_when_clean_eV": -1.39, "moment_of_the_cell_μB": {"clean": 165.6, "with_it": 167.23}, "largest_move_of_a_slab_atom_Å": 0.21, "wavenumbers_cm-1": "52i 67 71 76 88 106 130 132 145 151 163 181 200 214 219 240 255 269 278 285 305 341 345 374 403 418 422 459 480 516 541 665 749 791 858 881 890 903 924 929 979 997 1009 1083 1094 1103 1116 1136 1148 1199 1276 1295 1329 1332 1337 1351 1352 1358 1381 1392 1408 1410 1413 1418 1426 1428 1433 1440 1451 1469 2586 2808 2815 2909 2915 2918 2939 2962 2973 2979 2984 2994 3005 3013 3014 3040 3084", "structure_Å": "Co1 0.00 0.00 1.74; C2 2.32 -3.30 3.85; H3 2.51 -2.60 4.68; H4 3.27 -3.78 3.59; H5 1.65 -4.08 4.22; C6 1.77 -2.61 2.62; N7 0.51 -2.78 2.22; C8 -0.45 -3.36 3.20; H9 -0.07 -3.12 4.20; C10 -1.80 -2.69 3.09; H11 -1.72 -1.59 3.16; H12 -2.47 -3.04 3.90; H13 -2.31 -2.92 2.13; C14 -0.58 -4.88 3.08; H15 0.39 -5.40 3.05; H16 -1.17 -5.28 3.92; H17 -1.13 -5.16 2.16; N18 2.62 -1.85 1.85; C19 3.71 -1.11 2.56; H20 4.18 -0.47 1.76; C21 4.88 -1.91 3.15; H22 5.78 -1.26 3.13; H23 4.72 -2.22 4.19; H24 5.11 -2.80 2.54; C25 3.15 -0.07 3.53; H26 3.97 0.57 3.89; H27 2.67 -0.53 4.41; H28 2.42 0.57 3.02; O29 -0.63 1.76 1.40; Co(s) -0.78 -0.93 -0.10; Co(s) 1.80 -0.83 0.21; Co(s) 0.64 1.36 -0.02; Co(s) 0.43 -2.99 0.19; Co(s) 3.03 -2.95 0.12; Co(s) -1.97 1.26 0.11; Co(s) -0.70 3.45 0.11"}}, "notes": ["Whatever has over nine atoms other than H is in a wider cell than the rest. Each energy is taken against its own cell's clean slab."], "run_times": ["a search for a fragment's poses with the learned potential PET-MAD (129 atoms): 1,347 s on 16 vCPUs (AMD EPYC).", "a search for a step's saddles with the learned potential PET-MAD (129 atoms): 1,883 s on 16 vCPUs (AMD EPYC).", "rev-vdW-DF2 search for a saddle and its ends in our DFT code, with the learned potential PET-MAD choosing the steps, 2 runs (129 atoms): 1,460 to 4,794 s each on 16 vCPUs (AMD EPYC).", "rev-vdW-DF2 relaxation of a slab in our DFT code (100 atoms): 225 s on 16 vCPUs (AMD EPYC).", "rev-vdW-DF2 single point on a slab in our DFT code, with a search for lower electronic states, 3 runs (100 to 129 atoms): 375 to 685 s each on 16 vCPUs (AMD EPYC, Intel Xeon).", "r²SCAN+rVV10 single point on a slab in our DFT code, with a search for lower electronic states, 2 runs (100 to 129 atoms): 836 to 3,195 s each on 16 vCPUs (Intel Xeon).", "optB88-vdW single point on a slab in our DFT code, with a search for lower electronic states, 2 runs (100 to 129 atoms): 289 to 821 s each on 16 vCPUs (AMD EPYC).", "RPBE single point on a slab in our DFT code, with a search for lower electronic states, 2 runs (100 to 129 atoms): 297 to 385 s each on 16 vCPUs (AMD EPYC).", "searches for saddles and their ends with a learned potential, and not DFT (129 atoms): 27 s on one shared H100.", "rev-vdW-DF2 force constants of an adsorbate by finite differences in our DFT code, 5 runs (129 atoms): 2,013 to 6,806 s each on 16 vCPUs (AMD EPYC, Intel Xeon)."]}